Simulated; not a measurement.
{"formula": "LiTaSiO5", "space_group": "C2/c", "property": "spin–orbit splittings at the band edges", "method": {"name": "r²SCAN with spin–orbit coupling", "program": "dft", "known_error": "In our tests on 11 semiconductors with no atom heavier than tellurium, r²SCAN's split-off energies were typically 5% under the measured ones (in Carrier and Wei, arXiv:cond-mat/0403409), while its gaps are usually too narrow, and its spin splittings have had only one test against measurement (Sakano et al., arXiv:1205.3005)."}, "notes": ["The bands, and so the gap, were made self-consistent with spin–orbit coupling, with no atom moved.", "The crystal has an inversion, which with time reversal keeps every level twofold, so no band's spins are split.", "Coordinates of k are in the reciprocal axes of the conventional cell.", "The remaining notes are on the crystal's structure and ground state.", "In a wide-gap oxide of Ti, V, Nb, Ta, Mo or W, the gap in r²SCAN is typically 0 to 15% below the measured edge of absorption, by our tests."], "structure": {"cell": {"a": 7.423, "b": 7.949, "c": 7.421, "beta": 119.16}, "sites": [["Li", "4e", 0, 0.3166, 0.25], ["Ta", "4a", 0, 0, 0], ["Si", "4e", 0, 0.6422, 0.25], ["O", "4e", 0, 0.0761, 0.25], ["O", "8f", 0.0137, 0.2391, 0.5786], ["O", "8f", 0.1933, 0.488, 0.8542]], "relaxed_in": "r²SCAN", "starting_structure": "a calculated one from the Materials Cloud three-dimensional crystals database, as copied in the data set Massive Atomic Diversity"}, "values": {"r²SCAN_gap_without_the_coupling_eV": 4.34, "r²SCAN_gap_with_the_coupling_eV": 4.29, "valence_top_at": "zone-boundary point k = (0.5, 0.5, 0)", "conduction_bottom_at": "zone-boundary point k = (0.5, 0.5, 0)", "valence_spin_splitting_meV": 0, "valence_spin_splitting_coefficient_α_eV_Å": 0, "conduction_spin_splitting_meV": 0, "conduction_spin_splitting_coefficient_α_eV_Å": 0}, "ground_state": {"method": "r²SCAN", "program": "dft", "energy_above_hull_meV_per_atom": 6, "magnetic_order": "none"}, "notes_on_the_results": {"notes": ["Without the coupling, neither edge is a threefold level that lies clear of the other bands, so no split-off energy is given.", "The remaining notes are on the crystal's structure and ground state.", "The crystal lies 6 meV per atom above another structure of this formula, a measured one (COD 1534486) in space group P2_1/c."]}, "run_times": {"this_property": ["r²SCAN+SOC single point with band energies (16 atoms, 45 k-points, with a search for the band edges over many further k-points): 11 s on 16 vCPUs (AMD EPYC)."]}}